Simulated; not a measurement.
{"formula": "SrSO4", "space_group": "Pnma", "property": "the elastic constants, and the bulk, shear and Young's moduli", "method": {"name": "small strains, starting from the crystal as relaxed in r²SCAN+D3", "program": "our DFT code", "run_in": "r²SCAN+D3", "as_run": ["Our DFT code strained the relaxed crystal, in r²SCAN+D3."], "in_general": "The cell is strained slightly along each independent direction, its atoms are relaxed, and the elastic constants are read from the stresses, in the ground state's own method and magnetic order. The moduli are Hill's means for a dense polycrystal at 0 K. They say how a perfect crystal gives at first, and nothing of when it yields or breaks. Our DFT code, VASP or ABINIT gives the forces and stresses, and our own scripts fit the constants to them. Outside our DFT code they also relax the atoms, and they correct VASP's stress for its cutoff."}, "notes": ["Our DFT code strained the relaxed crystal, in r²SCAN+D3."], "caution": "Some of these results are doubtful; see the notes after them.", "values": {"bulk_modulus_in_GPa": 71, "shear_modulus_in_GPa": 22, "Young's_modulus_in_GPa": 59}, "structure": {"cell": {"a": 8.325, "b": 5.318, "c": 6.851}, "sites": [["Sr", "4c", 0.1834, 0.25, 0.1575], ["S", "4c", 0.0636, 0.25, 0.6847], ["O", "4c", 0.1969, 0.25, 0.5427], ["O", "4c", 0.4061, 0.25, 0.9101], ["O", "8d", 0.0785, 0.0237, 0.8115]], "relaxed_in": "r²SCAN+D3", "starting_structure": "a measured one from the Crystallography Open Database"}, "notes_on_the_results": {"notes": ["Elastic constants in GPa (atoms relaxed under strains of about 1%, x along a and y in the plane of a and b): C₁₁ = 117, C₁₂ = 52.9, C₁₃ = 50.8, C₂₂ = 105, C₂₃ = 37.6, C₃₃ = 134, C₄₄ = 3.9, C₅₅ = 45.0, C₆₆ = 28.5.", "A polycrystal, by Hill's mean: bulk modulus 70.6 GPa, shear modulus 21.6 GPa, Young's modulus 58.9 GPa, Poisson's ratio 0.36. The crystal is so anisotropic that the mean is only a rough guide, since Reuss's and Voigt's bounds put the shear modulus between 13.5 and 29.8 GPa."]}, "run_times": {"this_calculation": ["Our DFT code, r²SCAN+D3 relaxation in a fixed cell for the elastic constants, 7 runs (24 atoms, 72 k-points): from 25 s (3 steps) to 2.0 min (12 steps) on 16 vCPUs, summing to 8.9 min."]}}